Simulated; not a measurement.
{"formula": "Fe3Co3Si2", "space_group": "Pmmm", "property": "magnetocrystalline anisotropy and orbital moments", "method": {"name": "r²SCAN with spin–orbit coupling, in the projected form, by second variation, summed by tetrahedra", "program": "dft", "known_error": "On 20 ferromagnetic metals in our tests, given their measured structures and orders, it had the measured easy direction for 16 and the anisotropy constant within a factor of two for 10, but another order can reverse its sign. r²SCAN has no unique form for spins that can tilt. On 60 random magnets with small cells, in the DFT code but with smearing, older PAW data and coarser k-meshes, the spin–orbit part in its multicollinear form, which we trust less, differed from the projected form's by a median of 21%, and had the other sign for 6. In the projected form, second variation came within 10% of self-consistent runs for 56 of the 58 of those that had both."}, "notes": ["The anisotropy field is 2K/M, the magnetic hardness is √(K/μ₀M²), and the bound on the energy product is for a coercivity as large as that field.", "The anisotropy is for 0 K, and includes the dipolar energy. We haven't tested the orbital moments against measurements.", "An element's sites are numbered as they come in the structure.", "The remaining notes are on the crystal's structure and ground state.", "r²SCAN puts the magnetic metals Cr, Fe and Co too low in energy beside many of their compounds, so one that has been made can seem unstable, most of all where that element is among its competing phases.", "r²SCAN can give a metal moments that are too large, or that the real one lacks, and can choose the wrong order."], "caution": "The crystal's structure or ground state is in some doubt; see the notes after the results.", "values": {"anisotropy_constant_MJ_per_m3": 0.16, "anisotropy_energy_meV_per_magnetic_atom": 0.014, "easy_axis": "b", "hard_axis": "c", "direction_is_clear_of_the_k_point_error": true, "anisotropy_field_T": 0.27, "magnetic_hardness_parameter": 0.3, "bound_on_the_energy_product_kJ_per_m3": 259, "spin_magnetisation_T": 1.47, "orbital_moments_μB": {"spins along b": {"Fe1": 0.029, "Fe2": 0.046, "Co1": 0.048, "Co2": 0.032, "Co3": 0.028}, "spins along a": {"Fe1": 0.016, "Fe2": 0.046, "Co1": 0.029, "Co2": 0.048, "Co3": 0.044}}}, "measured": ["Measured on Fe1.5Co1.5Si (alloy, Fm-3m): saturation moment per atom 1.405 μB (1.8 K, SQUID magnetometry)."], "structure": {"cell": {"a": 3.926, "b": 3.915, "c": 5.682}, "sites": [["Fe", "1a", 0, 0, 0], ["Fe", "2s", 0.5, 0, 0.2488], ["Co", "1c", 0, 0, 0.5], ["Co", "1f", 0.5, 0.5, 0], ["Co", "1h", 0.5, 0.5, 0.5], ["Si", "2r", 0, 0.5, 0.2487]], "relaxed_in": "r²SCAN", "starting_structure": "a calculated one from the Alexandria database"}, "ground_state": {"method": "r²SCAN", "program": "dft", "energy_above_hull_meV_per_atom": 65, "magnetic_order": "ferromagnetic"}, "notes_on_the_results": {"notes": ["Spin–orbit coupling is added to the collinear state by second variation. In r²SCAN the spin moments within atomic spheres are Fe1 1.78, Fe2 2.95, Co1 1.36, Co2 1.34, Co3 1.36, Si −0.06 μB. The magnetic atoms are taken to be those of Fe1, Fe2, Co1, Co2 and Co3.", "The easiest direction is b. Spins along a cost 0.0144 meV per magnetic atom more, and along c, the hardest, 0.0609. The barrier between the first two is K = 0.159 MJ/m³, to within about 0.010 from the k-points and how they are summed.", "In meV per magnetic atom, the energy along a less that along b is made of +0.0197 from spin–orbit coupling in second variation with smearing, +0.0003 from removing the smearing and −0.0056 from the dipolar fields between the atoms (without a sample's shape). Half the change in each element's spin–orbit energy is Fe +0.0402, Co −0.0212, Si +0.0003. That splits what two elements cause together equally between them, and would add up to the first part if second order were exact.", "Orbital moments are means over a site's atoms, projected on orthogonalised (Löwdin) atomic orbitals, in second variation, and positive where parallel to the atom's spin.", "The dipolar part is summed over the spin density of the run without spin–orbit coupling. It leaves out each atom's field on itself, taking an atom to be all the points that lie nearest to it. With touching spheres as the atoms, it would be −0.0055 meV per magnetic atom, in place of −0.0056.", "In its projected form, r²SCAN sees the spin density only along the direction that is being tested, so a tilt of the spins away from that direction has no exchange field.", "The finest k-mesh has 4,000 points. The directions' energies are summed on it by tetrahedra, which have no smearing but converge more slowly with the k-mesh. The density, the spin and orbital moments and the elements' shares have a Gaussian smearing of 0.1 eV. The PAW data and the cutoff, of 561 eV, are the defaults of the DFT code.", "The remaining notes are on the crystal's structure and ground state.", "The crystal lies 65 meV per atom above another structure of this formula, one from the Materials Project in space group R3m."]}, "run_times": {"this_property": ["r²SCAN single point (8 atoms, 500 k-points, spin-polarised): 67 s on 4 vCPUs (Intel Xeon).", "NumPy and SciPy, dipolar sum over the spin density: 8 s on 4 vCPUs (Intel Xeon).", "r²SCAN single point with force-theorem magnetic anisotropy, continued from the converged state (8 atoms, 500 k-points, 4,000-point k-mesh for the non-self-consistent bands, spin-polarised): 9.0 min on 4 vCPUs (Intel Xeon).", "Together these used 41 vCPU-minutes."]}}